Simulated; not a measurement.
{"step": "PH2* → PH* + H*", "face": "CsCl-type RuSi(110)", "about": "Part of a network of reactions for the thermal atomic layer deposition of RuSi on itself. The slab was cut from the crystal at rev-vdW-DF2's lattice (a = 2.931 Å), and is 6.3 Å thick, with its lowest 50% of atoms held and Ru and Si outermost. In rev-vdW-DF2 it had the lowest surface energy of 8 endings of 5 low-index faces that aren't polar, each in its smallest cell, at chemical potentials midway between those of the film's equilibria with its two neighbouring solids. In rev-vdW-DF2's tests of this slab with Cl, CO and an adatom, a finer k-mesh than the energies' moved an energy of adsorption by up to 0.03 eV (1.5%), a wider cell (where the site was the same) by 0.02 eV (1.1%), and more held layers by 0.04 eV (2.2%), where the percentages are of those energies' mean size. The film is taken to be this form of the crystal, though it may grow in another, or be amorphous.", "method": "Plane-wave PAW DFT in our DFT code. rev-vdW-DF2 made the structures and vibrations, from starts that learned potentials proposed, and r²SCAN+rVV10, optB88-vdW and RPBE are single points on those structures. optB88-vdW is close kin to rev-vdW-DF2, so their agreement shows little, and RPBE has no dispersion, so it binds large fragments too weakly. A star marks what is adsorbed. Each fragment is alone in its cell on a clean face, where a film that grows is crowded and rough. Energies are electronic, with no zero-point energy unless they say so. The slab is Ru32Si32, with its lowest 32 atoms held, in a cell of 0.97 nm² by 22.5 Å, with a dipole correction. Its k-mesh is 2×2 shifted for structures and 3×3 for energies, which are extrapolated from a Gaussian smearing of 0.2 eV. Each energy had a search for lower electronic states. rev-vdW-DF2's also tested for a magnet, and the other methods have spin only where it found one. Wavenumbers are with the slab held still, so by the reduced mass the stretch of a bond to one of its atoms is too low, by up to about half where that atom is much the lighter. Reactants and products are each at their lowest found, and apart, from runs that aren't among those timed here. Atoms count as bonded within 1.22 times the sum of their covalent radii plus 0.1 Å, and hollows of different stacking aren't told apart.", "search": "The learned potential PET-MAD began 18 scans and 40 guesses with the bonds half made, and refined the lowest, which it also tried at 24 other places. Another learned potential climbed from 32 copies of the lowest tops. DFT tried 3 of the lowest paths, and a lower one may exist. Moves between sites and conformers are taken to be faster than the step. One calculator jumped between all these structures, which is the likely cause of any warning on its trajectory's energy.", "known_errors": ["Against 15 barriers of small molecules on Ru, Rh, Ir and NiAl, derived from measurements (three are those of functionals that match molecular beams, one of them RPBE), the mean absolute error was 0.41 eV (46% of the mean size) in rev-vdW-DF2, 0.50 (55%) in r²SCAN+rVV10, 0.35 (39%) in optB88-vdW and 0.16 (18%) in RPBE. On average rev-vdW-DF2 put the 7 from the gas 0.56 eV (77%) too low, the 5 splittings on the surface 0.29 eV (31%) too low and the 3 recombinations 0.28 eV (22%) too high. In rev-vdW-DF2, 29 differences between them of over 0.2 eV (0.87 on average) were 58% off, and 86% had the right sign. So rev-vdW-DF2 missed our pass mark (0.2 eV and 25%, with differences under 50% off and 85% right in sign). RPBE met it. Trends between faces are barely tested. No measured case had a halogen, a precursor or a large ligand, or was on Mo or a silicide.", "A random 162 steps were searched again on PET-MAD alone, about three times as hard and from another seed. In rev-vdW-DF2 its top was over 0.1 eV lower (about 14% of a typical barrier) in 24, and that much higher in 11. Only 10 of the lower ones were converged saddles that lead to the products, and those were at most 0.5 eV lower.", "As a test of the program alone, VASP made r²SCAN+rVV10 single points on the same structures for 1099 steps of smaller fragments without spin. Its barriers differed from our DFT code's by a mean 0.004 eV (0.6% of their mean size), and by at most 0.03."], "outcome": "The top is a saddle that was converged on DFT's forces, with a negative curvature along its mode. DFT relaxations from its two sides gave the structures before and after it. Those could stop at 0.05 eV/Å, so either may be a shelf and no true minimum.", "top_above_the_reactants_eV": {"rev-vdW-DF2": 0.73, "r²SCAN+rVV10": 0.71, "optB88-vdW": 0.79, "RPBE": 0.81, "range": "0.10 eV, 13% of their mean size (0.08 eV without RPBE)"}, "reaction_energy_eV": {"rev-vdW-DF2": 0.27, "r²SCAN+rVV10": 0.27, "optB88-vdW": 0.32, "RPBE": 0.41, "range": "0.14 eV, 44% of their mean size (0.05 eV without RPBE)", "signs": "agree"}, "rates": {"about": "By transition-state theory, at kT/h over the highest in free energy of the top and the two sides, with no tunnelling, diffusion or count of equivalent paths. Where two fragments meet, a constant is per site, and is to be multiplied by both coverages. The adsorbate's atoms vibrate harmonically on a rigid slab, with imaginary modes and those under 50 cm⁻¹ raised to that, which understates the entropy of what is loosely bound.", "°C": [200, 300, 400], "forward": {"rev-vdW-DF2_zero_point_change_to_the_top_eV": -0.09, "rev-vdW-DF2_prefactor_over_the_top_at_300_°C_per_s": "5.9e+12", "log10_rate_constant_per_s": {"rev-vdW-DF2": [5.9, 7.1, 8.0], "r²SCAN+rVV10": [6.1, 7.3, 8.2], "optB88-vdW": [5.3, 6.6, 7.6], "RPBE": [5.1, 6.5, 7.4], "range": [1.0, 0.8, 0.8], "range_without_RPBE": [0.8, 0.7, 0.6]}}, "backward": {"rev-vdW-DF2_zero_point_change_to_the_top_eV": 0.03, "rev-vdW-DF2_prefactor_over_the_top_at_300_°C_per_s": "4.6e+12", "log10_rate_constant_per_s": {"rev-vdW-DF2": [7.4, 8.4, 9.0], "r²SCAN+rVV10": [7.7, 8.6, 9.2], "optB88-vdW": [7.4, 8.3, 8.9], "RPBE": [8.1, 8.9, 9.5], "range": [0.7, 0.6, 0.6], "range_without_RPBE": [0.3, 0.3, 0.3]}}}, "in_rev-vdW-DF2": {"apart": {"PH2*": "P to 2 Ru", "H*": "H to 1 Ru", "PH*": "P to 2 Ru and 1 Si; H to 1 Ru"}, "along_the_path": {"before": {"eV_against_the_top_on_the_structures_mesh": -0.24, "parting_P1–H3_Å": 1.54, "bonded": "P to 2 Ru and 1 Si; H to 1 Ru"}, "top": {"eV_against_the_top_on_the_structures_mesh": 0.0, "parting_P1–H3_Å": 1.6, "bonded": "P to 2 Ru and 1 Si; H to 1 Ru"}, "after": {"eV_against_the_top_on_the_structures_mesh": -0.27, "parting_P1–H3_Å": 2.52, "bonded": "P to 2 Ru and 1 Si; H to 1 Ru"}}, "at_the_top": {"bonds_to_the_slab_Å": {"P1–Ru(s)": [2.35, 2.48], "P1–Si(s)": [2.36], "H3–Ru(s)": [1.82]}, "own_bonds_Å": {"P1–H2": 1.43, "P1–H3": 1.6}, "bader_charge_e": -0.33, "bader_charges_e": {"P1": 0.24, "H2": -0.37, "H3": -0.2}, "work_function_eV": {"clean": 5.14, "with_it": 4.76}, "d_band_centre_of_the_bonded_atoms_when_clean_eV": -1.33, "largest_move_of_a_slab_atom_Å": 0.18, "wavenumbers_cm-1": "188i 177 219 360 467 608 963 1472 2255", "structure_Å": "P1 0.00 0.00 1.70; H2 -1.00 0.34 2.67; H3 -0.25 -1.58 1.77; Si(s) -1.40 0.80 -0.03; Ru(s) -0.31 -1.74 -0.04; Ru(s) 1.39 0.64 -0.08"}}, "run_times": ["a search for a fragment's poses with the learned potential PET-MAD (67 atoms): 91 s on 16 vCPUs (Intel Xeon).", "a search for a step's saddles with the learned potential PET-MAD (67 atoms): 592 s on 16 vCPUs (Intel Xeon).", "rev-vdW-DF2 search for a saddle and its ends in our DFT code, with the learned potential PET-MAD choosing the steps (67 atoms): 482 s on 16 vCPUs (AMD EPYC).", "rev-vdW-DF2 relaxation of a slab in our DFT code (64 atoms): 22 s on 16 vCPUs (AMD EPYC).", "rev-vdW-DF2 single point on a slab in our DFT code, with a search for lower electronic states, 3 runs (64 to 67 atoms): 13 to 146 s each on 16 vCPUs (AMD EPYC).", "r²SCAN+rVV10 single point on a slab in our DFT code, with a search for lower electronic states, 2 runs (64 to 67 atoms): 57 to 305 s each on 16 vCPUs (AMD EPYC, Intel Xeon).", "optB88-vdW single point on a slab in our DFT code, with a search for lower electronic states, 2 runs (64 to 67 atoms): 25 to 30 s each on 16 vCPUs (AMD EPYC).", "RPBE single point on a slab in our DFT code, with a search for lower electronic states, 2 runs (64 to 67 atoms): 15 to 43 s each on 16 vCPUs (AMD EPYC, Intel Xeon).", "searches for saddles and their ends with a learned potential, and not DFT (67 atoms): 16 s on one shared H100.", "rev-vdW-DF2 force constants of an adsorbate by finite differences in our DFT code (67 atoms): 149 s on 16 vCPUs (AMD EPYC)."]}